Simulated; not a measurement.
{"fragment": "CHCHCHCHCHC", "formula": "C6H5", "face": "Rh(111)", "about": "Part of a network of reactions for the thermal atomic layer deposition of Rh on itself. The slab was cut from the crystal at rev-vdW-DF2's lattice (a = 3.811 Å), and is 6.6 Å thick, with its lowest 50% of atoms held. In rev-vdW-DF2's tests of this slab with Cl, CO and an adatom, a finer k-mesh than the energies' moved an energy of adsorption by up to 0.01 eV (0.6%), a wider cell (where the site was the same) by 0.04 eV (2.1%), and more held layers by 0.06 eV (3.0%), where the percentages are of those energies' mean size. The clean slab has no moment in rev-vdW-DF2, but r²SCAN+rVV10 has a magnetic state that is 3 meV an atom lower, which isn't used.", "method": "Plane-wave PAW DFT. rev-vdW-DF2 made the structures and vibrations, from starts that learned potentials proposed, and r²SCAN+rVV10, optB88-vdW and RPBE are single points on those structures. optB88-vdW is close kin to rev-vdW-DF2, so their agreement shows little, and RPBE has no dispersion, so it binds large fragments too weakly. A star marks what is adsorbed. Each fragment is alone in its cell on a clean face, where a film that grows is crowded and rough. Energies are electronic, with no zero-point energy unless they say so. The slab is Rh64, with its lowest 32 atoms held, in a cell of 1.01 nm² by 22.5 Å, with a dipole correction. Its k-mesh is 2×2 shifted for structures and 3×3 shifted for energies, which are extrapolated from a Gaussian smearing of 0.2 eV. Each energy had a search for lower electronic states. rev-vdW-DF2's also tested for a magnet, and the other methods have spin only where it found one. Free molecules and solids were relaxed in rev-vdW-DF2 too, in cells and meshes of their own, and each method has one cutoff for them and the slab. Atoms count as bonded within 1.22 times the sum of their covalent radii plus 0.1 Å, and hollows of different stacking aren't told apart. Wavenumbers are with the slab held still, so by the reduced mass the stretch of a bond to one of its atoms is too low, by up to about half where that atom is much the lighter.", "search": "The learned potential PET-MAD relaxed 112 starts, which were made by docking it at random sites. It then tried 96 changes to the lowest. Another learned potential relaxed 144 more starts. DFT relaxed 5 of the proposed structures.", "known_errors": ["Against 9 binding energies of H, O and small molecules on Ru, Rh and Ir, derived from measurements, the mean absolute error was 0.33 eV (29% of the mean size) in rev-vdW-DF2, 0.49 (43%) in r²SCAN+rVV10, 0.33 (29%) in optB88-vdW and 0.29 (25%) in RPBE. In rev-vdW-DF2, all of them were too strong. RPBE's error is mostly that of NH₃ and two alkanes, which it binds too weakly or not at all. In rev-vdW-DF2, 7 differences between them of over 0.2 eV (0.61 on average) were 25% off, and 100% had the right sign. So rev-vdW-DF2 missed our pass mark (0.2 eV and 25%, with differences under 50% off and 85% right in sign). Trends between faces are barely tested. No measured case had a halogen, a precursor or a large ligand, or was on Mo or a compound.", "A random 75 early fragments were searched again, about three times as hard and from another seed. In rev-vdW-DF2 that found a state over 0.1 eV lower (3% of a mean formation energy) in 6 of them, by at most 0.8 eV. The larger ones among them had had about 50 to 65 starts on PET-MAD, where later ones have 112."], "first_starts_that_became_something_else_on_PET-MAD": {"cyclo[CCHCHCHCHCH]*": 6, "CCHCHCHCHC* + H*": 2, "cyclo[CH(CHC)CHCHCH]*": 1, "CH2CHCHCHCC*": 1, "others": 1}, "formation_energy_eV": {"reaction": "6 CH4(g) → CHCHCHCHCHC* + 9.5 H2(g)", "rev-vdW-DF2": 5.13, "r²SCAN+rVV10": 5.6, "optB88-vdW": 5.33, "RPBE": 7.5, "range": "2.37 eV, 40% of their mean size (0.47 eV without RPBE)", "signs": "agree"}, "in_rev-vdW-DF2": {"bonded": "C to 3 Rh (×2); C to 1 Rh (×4)", "bonds_to_the_slab_Å": {"C1–Rh(s)": [1.96, 1.97, 2.05], "C2–Rh(s)": [2.19], "C4–Rh(s)": [2.24], "C6–Rh(s)": [2.17], "C8–Rh(s)": [2.18], "C10–Rh(s)": [2.01, 2.14, 2.31]}, "own_bonds_Å": {"C1–C2": 1.42, "C2–C4": 1.47, "C4–C6": 1.44, "C6–C8": 1.46, "C8–C10": 1.43}, "bader_charge_e": -0.57, "bader_charges_e": {"C1": -0.33, "C2": -0.05, "C4": -0.06, "C6": -0.05, "C8": -0.05, "C10": -0.27}, "work_function_eV": {"clean": 5.43, "with_it": 4.54}, "d_band_centre_of_the_bonded_atoms_when_clean_eV": -1.77, "largest_move_of_a_slab_atom_Å": 0.22, "wavenumbers_cm-1": "148 194 260 322 331 354 409 463 486 508 511 613 712 767 779 798 828 851 943 961 1076 1159 1176 1217 1334 1361 1380 1403 2712 2992 3013 3023 3033", "poses_and_their_eV_above_it_on_the_structures_mesh": [["C to 3 Rh (×2); C to 1 Rh (×4)", 0.0], ["C to 3 Rh; C to 1 Rh (×4); C to 2 Rh", 0.09], ["C to 3 Rh (×2); C to 1 Rh (×4)", 0.12], ["C to 3 Rh; C to 1 Rh (×4); C to 2 Rh", 0.2], ["C to 3 Rh (×2); C to 1 Rh (×4); H to 1 Rh", 0.22]], "structure_Å": "C1 0.00 0.00 1.27; C2 1.12 -0.25 2.12; H3 1.14 -1.13 2.76; C4 2.25 0.68 2.25; H5 3.13 0.19 2.69; C6 2.35 2.11 2.24; H7 3.27 2.49 2.70; C8 1.30 3.13 2.18; H9 1.40 3.96 2.89; C10 0.03 2.93 1.54; H11 -0.85 3.39 2.05; Rh(s) -1.39 -0.84 0.15; Rh(s) 1.37 -0.86 0.03; Rh(s) -0.09 1.55 0.08; Rh(s) 2.73 1.48 0.21; Rh(s) 1.34 3.86 0.12; Rh(s) -1.44 3.87 0.03"}, "run_times": ["a search for a fragment's poses with the learned potential PET-MAD (75 atoms): 718 s on 16 vCPUs (AMD EPYC).", "relaxations with a learned potential, and not DFT (75 atoms): 17 s on one shared H100.", "rev-vdW-DF2 relaxation of a slab, 6 runs (64 to 75 atoms): 27 to 114 s each on 16 vCPUs (AMD EPYC, Intel Xeon).", "rev-vdW-DF2 single point on a slab, with a search for lower electronic states, 4 runs (64 to 75 atoms): 21 to 402 s each on 16 vCPUs (AMD EPYC).", "r²SCAN+rVV10 single point on a slab, with a search for lower electronic states, 2 runs (64 to 75 atoms): 103 to 161 s each on 16 vCPUs (AMD EPYC).", "optB88-vdW single point on a slab, with a search for lower electronic states, 2 runs (64 to 75 atoms): 43 to 76 s each on 16 vCPUs (AMD EPYC).", "RPBE single point on a slab, with a search for lower electronic states, 2 runs (64 to 75 atoms): 26 to 51 s each on 16 vCPUs (AMD EPYC).", "rev-vdW-DF2 force constants of an adsorbate by finite differences in the DFT code, 2 runs (75 atoms): 444 to 684 s each on 16 vCPUs (AMD EPYC)."]}